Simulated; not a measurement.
{"material": "In₀.₃₁₂₅Ga₀.₆₈₇₅N/GaN on ZnO(0001)", "family": "junctions of wurtzite nitrides and oxides", "design": {"substrate": "ZnO", "face": "0001", "first": "In0.3125Ga0.6875N", "second": "GaN"}, "junction": "In₀.₃₁₂₅Ga₀.₆₈₇₅N/GaN on ZnO(0001)", "substrate": "ZnO", "face": "0001", "method": "VASP 6.6.1, with our DFT code for larger cells. Each layer is strained to the substrate's lattice and relaxed in r²SCAN+rVV10. Its band edges are HSE06's, plus the shift that spin–orbit coupling gives the valence edge in r²SCAN. A superlattice of the two, relaxed in r²SCAN, lines them up. An alloy's conduction edge is the centre of its lowest unfolded valley. For the first layer, our DFT code then relaxed the small cell and several random ones of 256 atoms in r²SCAN+rVV10, under the same strain, and calculated their levels in HSE06. The random cells' mean edges take the place of the small cell's. They are lined up with that cell by the mean potential at their atoms. The two programs' energies are matched at the small cell's highest filled and lowest empty levels, and our DFT code's unfolded weights are scaled to match VASP's in the small cell. The superlattice, the spin–orbit shift and the structures that are shown are the small cell's.", "check_against_measurements": {"summary": "Against ten measured wurtzite junctions, all with GaN or ZnO as one side, changes in the barrier for holes were worse than predicting none. That comes from ScAlN on GaN, which missed a second-hand value (Jin et al., 2020, as quoted by Lonergan et al., 2026) by 0.79 eV. Our DFT code gives the same barrier within 0.01, and the cause is unchecked. Scandium was left out of these rules after that was seen. The other nine missed by 0.07 on average, where their measured barriers average only 0.11 and none is over 0.25, so they miss the bar too. Of four barriers for electrons, two came out at about half the measured value, and one at over twice it. Larger barriers are unchecked, and the gaps weren't scored.", "properties": {"barrier for electrons": {"bar": "missed, with only four measured junctions against the six needed, which were 0.18 eV off on barriers that average 0.33", "least_change_taken_as_resolved": "0.35 eV"}, "barrier for holes": {"bar": "missed, with an error in a change of 0.25 eV, or 0.09 without one junction with scandium, where predicting no change has 0.17 and the bar is half of that", "least_change_taken_as_resolved": "0.35 eV"}}, "failed": {"barrier for holes, counting one junction with scandium, which was then left out of the family": "an error in a change of 0.25 eV, against a bar of 0.09 and 0.17 for predicting no change"}}, "limits": "The atoms are at rest and the interfaces abrupt. Each layer is taken as coherent and uniform, whether or not it could be grown so. This method's gaps are mostly too small, by up to about 0.3 eV in cubic III–V compounds, 0.5 in cubic II–VI ones and 0.9 in ZnO, so it can close a narrow gap that is really open. On this polar face the layers' polarisation gives them fields. The barriers are the steps at the interfaces, without those. In the first layer, the small cell lines indium up in a chain, which tends to lift and split its top valence levels. That is why the edges are from larger cells. The splitting and the structures that are shown, the superlattice's too, have the chain, and aren't the random alloy's. The random cells' standard errors are only from the scatter between them, and their edges aren't known to have converged with their size. The line-up is the mean over two cuts of the alloy's cell, of which the first is shown. The check against measurements was made without the larger cells, so it doesn't test that step.", "definition": "A barrier is the step in energy that a carrier meets in passing from the first layer into the second, as the mean of the superlattice's two interfaces. For electrons it is the second layer's conduction edge less the first's, and for holes the first layer's valence edge less the second's.", "barriers_eV": {"HSE06": {"electrons": 0.705, "holes": 0.207}, "HSE06 with spin–orbit coupling": {"electrons": 0.705, "holes": 0.206}}, "alignment_as_calculated": "of type I, with both carriers in the first layer, though its smaller barrier is near enough to zero for the method's error to change the type", "fields_along_0001_in_the_superlattices_layers_MV_per_cm": [-2.9, 3.4], "first_layer": {"material": "In0.3125Ga0.6875N", "cell": "one special quasirandom structure of 32 atoms, and 6 random cells of 256 for its edges", "unstrained_a_by_Vegards_law_A": 3.295, "mean_strain_in_plane_percent": -2.03, "strain_along_growth_axis_percent": 1.39, "mean_tensile_stress_in_plane_GPa": -7.9, "mean_bond_lengths_A": {"Ga–N": 1.953, "In–N": 2.101}, "band_gap_eV": {"HSE06": 2.122, "HSE06 with spin–orbit coupling": 2.124}, "standard_errors_of_the_random_cells_mean_eV": {"valence_edge": 0.006, "conduction_edge": 0.004, "gap": 0.01}, "small_cells_HSE06_valleys_above_its_own_conduction_edge_eV": {"Γ": [0.0], "U": [2.61, 2.64, 2.65], "K": [3.62], "M": [3.85, 3.85, 3.84]}, "small_cells_r2SCAN_splitting_of_top_two_valence_bands_by_strain_and_its_low_symmetry_eV": 0.019, "small_cells_own_highest_level_above_the_valence_edge_eV": 0.107, "structure_before_relaxing": {"cell_A": [[6.456, 0.0, 0.0], [-3.228, 5.591, 0.0], [0.0, 0.0, 10.829]], "symbols": ["In", "N", "Ga", "N", "In", "N", "Ga", "N", "In", "N", "Ga", "N", "Ga", "N", "Ga", "N", "Ga", "N", "In", "N", "Ga", "N", "Ga", "N", "In", "N", "Ga", "N", "Ga", "N", "Ga", "N"], "positions_A": [[0.0, 1.864, 1.354], [0.0, 1.864, 3.384], [1.614, 0.932, 4.061], [1.614, 0.932, 0.677], [0.0, 1.864, 6.768], [0.0, 1.864, 8.798], [1.614, 0.932, 9.475], [1.614, 0.932, 6.091], [-1.614, 4.659, 1.354], [-1.614, 4.659, 3.384], [0.0, 3.727, 4.061], [0.0, 3.727, 0.677], [-1.614, 4.659, 6.768], [-1.614, 4.659, 8.798], [0.0, 3.727, 9.475], [0.0, 3.727, 6.091], [3.228, 1.864, 1.354], [3.228, 1.864, 3.384], [4.842, 0.932, 4.061], [4.842, 0.932, 0.677], [3.228, 1.864, 6.768], [3.228, 1.864, 8.798], [4.842, 0.932, 9.475], [4.842, 0.932, 6.091], [1.614, 4.659, 1.354], [1.614, 4.659, 3.384], [3.228, 3.727, 4.061], [3.228, 3.727, 0.677], [1.614, 4.659, 6.768], [1.614, 4.659, 8.798], [3.228, 3.727, 9.475], [3.228, 3.727, 6.091]]}, "structure_after_relaxing": {"cell_A": [[6.456, 0.0, 0.0], [-3.228, 5.591, 0.0], [0.0, 0.0, 10.845]], "symbols": ["In", "N", "Ga", "N", "In", "N", "Ga", "N", "In", "N", "Ga", "N", "Ga", "N", "Ga", "N", "Ga", "N", "In", "N", "Ga", "N", "Ga", "N", "In", "N", "Ga", "N", "Ga", "N", "Ga", "N"], "positions_A": [[0.009, 1.876, 1.344], [0.092, 1.927, 3.498], [1.645, 0.95, 4.103], [1.712, 0.964, 0.553], [0.037, 1.861, 6.843], [0.001, 1.849, 8.959], [1.638, 0.919, 9.471], [1.733, 0.886, 6.052], [-1.628, 4.652, 1.407], [-1.622, 4.653, 3.553], [0.01, 3.742, 4.165], [-0.018, 3.752, 0.48], [-1.604, 4.668, 6.765], [-1.622, 4.666, 8.744], [-0.011, 3.745, 9.431], [0.011, 3.833, 6.103], [3.211, 1.878, 1.282], [3.127, 1.937, 3.28], [4.797, 0.948, 4.132], [4.737, 0.983, 0.568], [3.222, 1.859, 6.828], [3.215, 1.86, 8.774], [4.81, 0.927, 9.466], [4.753, 0.879, 6.237], [1.623, 4.64, 1.352], [1.618, 4.548, 3.479], [3.213, 3.703, 4.143], [3.24, 3.623, 0.505], [1.617, 4.649, 6.825], [1.618, 4.653, 8.791], [3.234, 3.714, 9.416], [3.23, 3.713, 6.13]]}}, "second_layer": {"material": "GaN", "cell": "four atoms", "unstrained_a_by_Vegards_law_A": 3.182, "mean_strain_in_plane_percent": 1.45, "strain_along_growth_axis_percent": -0.68, "mean_tensile_stress_in_plane_GPa": 6.2, "mean_bond_lengths_A": {"Ga–N": 1.961}, "band_gap_eV": {"HSE06": 3.035, "HSE06 with spin–orbit coupling": 3.036}, "HSE06_valleys_above_conduction_edge_eV": {"Γ": [0.0], "U": [2.31, 2.31, 2.31], "M": [3.06, 3.06, 3.06], "K": [3.4]}, "r2SCAN_splitting_of_top_two_valence_bands_eV": 0.08, "structure_before_relaxing": {"cell_A": [[3.228, 0.0, 0.0], [-1.614, 2.796, 0.0], [0.0, 0.0, 5.137]], "symbols": ["Ga", "N", "Ga", "N"], "positions_A": [[0.0, 1.864, 1.284], [0.0, 1.864, 3.21], [1.614, 0.932, 3.852], [1.614, 0.932, 0.642]]}, "structure_after_relaxing": {"cell_A": [[3.228, 0.0, 0.0], [-1.614, 2.796, 0.0], [0.0, 0.0, 5.146]], "symbols": ["Ga", "N", "Ga", "N"], "positions_A": [[0.0, 1.864, 1.273], [0.0, 1.864, 3.229], [1.614, 0.932, 3.846], [1.614, 0.932, 0.657]]}}, "superlattice_before_relaxing": {"cell_A": [[6.456, 0.0, 0.0], [-3.228, 5.591, 0.0], [0.0, 0.0, 31.705]], "symbols": ["In", "N", "Ga", "N", "In", "N", "Ga", "N", "In", "N", "Ga", "N", "Ga", "N", "Ga", "N", "Ga", "N", "In", "N", "Ga", "N", "Ga", "N", "In", "N", "Ga", "N", "Ga", "N", "Ga", "N", "In", "N", "Ga", "N", "In", "N", "Ga", "N", "Ga", "N", "In", "N", "In", "N", "Ga", "N", "Ga", "N", "Ga", "N", "Ga", "N", "Ga", "N", "Ga", "N", "Ga", "N", "Ga", "N", "Ga", "N", "Ga", "N", "Ga", "N", "Ga", "N", "Ga", "N", "Ga", "N", "Ga", "N", "Ga", "N", "Ga", "N", "Ga", "N", "Ga", "N", "Ga", "N", "Ga", "N", "Ga", "N", "Ga", "N", "Ga", "N", "Ga", "N"], "positions_A": [[0.009, 1.876, 1.344], [0.092, 1.927, 3.498], [1.645, 0.95, 4.103], [1.712, 0.964, 0.553], [0.037, 1.861, 6.843], [0.001, 1.849, 8.959], [1.638, 0.919, 9.471], [1.733, 0.886, 6.052], [-1.628, 4.652, 1.407], [-1.622, 4.653, 3.553], [0.01, 3.742, 4.165], [-0.018, 3.752, 0.48], [-1.604, 4.668, 6.765], [-1.622, 4.666, 8.744], [-0.011, 3.745, 9.431], [0.011, 3.833, 6.103], [3.211, 1.878, 1.282], [3.127, 1.937, 3.28], [4.797, 0.948, 4.132], [4.737, 0.983, 0.568], [3.222, 1.859, 6.828], [3.215, 1.86, 8.774], [4.81, 0.927, 9.466], [4.753, 0.879, 6.237], [1.623, 4.64, 1.352], [1.618, 4.548, 3.479], [3.213, 3.703, 4.143], [3.24, 3.623, 0.505], [1.617, 4.649, 6.825], [1.618, 4.653, 8.791], [3.234, 3.714, 9.416], [3.23, 3.713, 6.13], [0.009, 1.876, 12.19], [0.092, 1.927, 14.343], [1.645, 0.95, 14.948], [1.712, 0.964, 11.398], [-1.628, 4.652, 12.252], [-1.622, 4.653, 14.398], [0.01, 3.742, 15.01], [-0.018, 3.752, 11.325], [3.211, 1.878, 12.127], [3.127, 1.937, 14.125], [4.797, 0.948, 14.977], [4.737, 0.983, 11.413], [1.623, 4.64, 12.197], [1.618, 4.548, 14.324], [3.213, 3.703, 14.988], [3.24, 3.623, 11.35], [-0.0, 1.864, 17.541], [0.0, 1.864, 19.497], [1.614, 0.932, 20.114], [1.614, 0.932, 16.924], [-0.0, 1.864, 22.686], [0.0, 1.864, 24.643], [1.614, 0.932, 25.259], [1.614, 0.932, 22.07], [-0.0, 1.864, 27.832], [0.0, 1.864, 29.788], [1.614, 0.932, 30.405], [1.614, 0.932, 27.215], [-1.614, 4.659, 17.541], [-1.614, 4.659, 19.497], [-0.0, 3.727, 20.114], [-0.0, 3.727, 16.924], [-1.614, 4.659, 22.686], [-1.614, 4.659, 24.643], [-0.0, 3.727, 25.259], [-0.0, 3.727, 22.07], [-1.614, 4.659, 27.832], [-1.614, 4.659, 29.788], [-0.0, 3.727, 30.405], [-0.0, 3.727, 27.215], [3.228, 1.864, 17.541], [3.228, 1.864, 19.497], [4.842, 0.932, 20.114], [4.842, 0.932, 16.924], [3.228, 1.864, 22.686], [3.228, 1.864, 24.643], [4.842, 0.932, 25.259], [4.842, 0.932, 22.07], [3.228, 1.864, 27.832], [3.228, 1.864, 29.788], [4.842, 0.932, 30.405], [4.842, 0.932, 27.215], [1.614, 4.659, 17.541], [1.614, 4.659, 19.497], [3.228, 3.727, 20.114], [3.228, 3.727, 16.924], [1.614, 4.659, 22.686], [1.614, 4.659, 24.643], [3.228, 3.727, 25.259], [3.228, 3.727, 22.07], [1.614, 4.659, 27.832], [1.614, 4.659, 29.788], [3.228, 3.727, 30.405], [3.228, 3.727, 27.215]]}, "superlattice_after_relaxing": {"cell_A": [[6.456, 0.0, 0.0], [-3.228, 5.591, 0.0], [0.0, 0.0, 31.705]], "symbols": ["In", "N", "Ga", "N", "In", "N", "Ga", "N", "In", "N", "Ga", "N", "Ga", "N", "Ga", "N", "Ga", "N", "In", "N", "Ga", "N", "Ga", "N", "In", "N", "Ga", "N", "Ga", "N", "Ga", "N", "In", "N", "Ga", "N", "In", "N", "Ga", "N", "Ga", "N", "In", "N", "In", "N", "Ga", "N", "Ga", "N", "Ga", "N", "Ga", "N", "Ga", "N", "Ga", "N", "Ga", "N", "Ga", "N", "Ga", "N", "Ga", "N", "Ga", "N", "Ga", "N", "Ga", "N", "Ga", "N", "Ga", "N", "Ga", "N", "Ga", "N", "Ga", "N", "Ga", "N", "Ga", "N", "Ga", "N", "Ga", "N", "Ga", "N", "Ga", "N", "Ga", "N"], "positions_A": [[0.012, 1.87, 1.414], [0.093, 1.923, 3.558], [1.647, 0.943, 4.137], [1.705, 0.974, 0.597], [0.037, 1.859, 6.852], [0.0, 1.85, 8.969], [1.639, 0.919, 9.467], [1.735, 0.882, 6.082], [-1.618, 4.655, 1.431], [-1.62, 4.65, 3.583], [0.009, 3.742, 4.198], [-0.013, 3.729, 0.529], [-1.606, 4.666, 6.781], [-1.624, 4.666, 8.755], [-0.011, 3.747, 9.424], [0.011, 3.834, 6.134], [3.209, 1.875, 1.327], [3.125, 1.93, 3.322], [4.794, 0.942, 4.161], [4.746, 0.989, 0.627], [3.222, 1.86, 6.842], [3.215, 1.863, 8.785], [4.808, 0.928, 9.462], [4.752, 0.877, 6.265], [1.617, 4.64, 1.389], [1.616, 4.544, 3.517], [3.214, 3.7, 4.166], [3.238, 3.622, 0.583], [1.619, 4.647, 6.839], [1.62, 4.654, 8.802], [3.235, 3.715, 9.42], [3.23, 3.712, 6.151], [0.007, 1.878, 12.146], [0.088, 1.93, 14.287], [1.623, 0.964, 14.923], [1.715, 0.965, 11.389], [-1.626, 4.657, 12.238], [-1.618, 4.664, 14.386], [0.007, 3.725, 14.975], [-0.021, 3.76, 11.315], [3.207, 1.879, 12.116], [3.12, 1.934, 14.112], [4.806, 0.961, 14.941], [4.729, 0.985, 11.405], [1.619, 4.645, 12.18], [1.608, 4.556, 14.309], [3.211, 3.708, 14.938], [3.239, 3.626, 11.354], [0.018, 1.87, 17.567], [0.012, 1.868, 19.508], [1.615, 0.928, 20.127], [1.626, 0.944, 16.892], [-0.0, 1.865, 22.678], [0.0, 1.865, 24.622], [1.614, 0.932, 25.239], [1.615, 0.929, 22.067], [-0.001, 1.856, 27.811], [-0.003, 1.851, 29.758], [1.626, 0.934, 30.37], [1.613, 0.932, 27.182], [-1.615, 4.664, 17.521], [-1.615, 4.662, 19.477], [-0.002, 3.73, 20.119], [0.004, 3.727, 16.924], [-1.612, 4.659, 22.687], [-1.611, 4.658, 24.629], [0.002, 3.726, 25.25], [-0.001, 3.729, 22.062], [-1.618, 4.662, 27.804], [-1.622, 4.664, 29.746], [-0.005, 3.727, 30.338], [0.002, 3.726, 27.197], [3.217, 1.871, 17.583], [3.221, 1.869, 19.518], [4.846, 0.932, 20.109], [4.84, 0.936, 17.058], [3.231, 1.863, 22.678], [3.229, 1.863, 24.622], [4.844, 0.931, 25.239], [4.844, 0.932, 22.057], [3.229, 1.861, 27.795], [3.228, 1.86, 29.731], [4.827, 0.94, 30.386], [4.843, 0.93, 27.182], [1.618, 4.644, 17.567], [1.618, 4.65, 19.508], [3.233, 3.731, 20.126], [3.227, 3.714, 16.9], [1.614, 4.66, 22.678], [1.613, 4.658, 24.622], [3.228, 3.727, 25.24], [3.232, 3.73, 22.067], [1.618, 4.663, 27.813], [1.621, 4.666, 29.76], [3.232, 3.712, 30.364], [3.227, 3.727, 27.183]]}, "run_times": ["r²SCAN+rVV10 relaxation of the 32-atom cell in our DFT code (32 atoms): 32 s on 16 vCPUs (AMD EPYC).", "HSE06 levels of the 32-atom cell in our DFT code (32 atoms): 22 s on 16 vCPUs (AMD EPYC).", "r²SCAN+rVV10 relaxation of a random cell of 256 atoms in our DFT code, 6 runs (256 atoms): 151 to 942 s each on 32 vCPUs (AMD EPYC, Intel Xeon).", "HSE06 levels of a random cell of 256 atoms in our DFT code, 6 runs (256 atoms): 158 to 429 s each on 32 vCPUs (AMD EPYC, Intel Xeon)."]}